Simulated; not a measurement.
{"material": "amorphous Al₄₀Si₃₀Mg₂₃P₇ oxide", "family": "silicate glasses and oxynitrides", "design": {"base": "Al", "second": "Si", "second_percent": 30, "third": "Mg", "third_percent": 23, "fourth": "P", "fourth_percent": 7, "nitrogen": 0}, "nominal_atomic_percent": {"Al": 15.36, "Mg": 8.83, "O": 61.61, "P": 2.69, "Si": 11.52}, "method": "One cell of this glass, which learned potentials quenched from the melt and DFT then relaxed. One cell's values scatter about the glass's. Springs kept the hot anions from pairing. So fast a quench leaves more disorder than a real glass has, and the composition may really crystallise or unmix. VASP then calculated the cells in r²SCAN+rVV10 at one k-point, without spin. A cell counts as relaxed if no force is over 0.15 eV/Å. A learned potential proposes how the ions follow a strain or a field, and directions in which it slides are pinned. That can leave one cell's modulus a fifth too high. The moduli are Voigt's averages, an upper bound. Neighbours are counted within 1.32 times the cation's usual distance to its three nearest anions, and their means are over the cations. The mean bond length averages each kind of bond's median. The formation energy is from the elements' crystals and molecules, whose runs had their own cutoff and k-meshes, with no correction. The electrons' responses are plain r²SCAN's. The spectrum is of independent electrons on a finer mesh, with the empty bands raised by HSE06's shift. Tauc's line is fitted where α is 30,000 to 200,000 per cm, and no gap is given where it ends well below the cells' lowest transitions. The index is at 633 nm, from ε∞ in a finite field, with that spectrum's dispersion.", "check_against_measurements": {"summary": "Against measurements on dense films and bulk glasses of oxides and oxynitrides, this method's mean error, and its root-mean-square error in a change, were: density 1% low and 5% (45 cases); Young's modulus 18% low and 21% (29 cases); index 1% high and 3% (34 cases); dielectric constant κ 3% low and 37% (76 cases); Tauc gap 13% low and 23% (31 cases, and 1 with no value). Over amorphous materials of all sorts, they were 1% high and 2% for 50 bond lengths, and 1% high and 13% for 53 coordination numbers. No formation energy or thermal conductivity was compared.", "properties": {"density": {"bar": "met", "least_change_taken_as_resolved": "12%"}, "Young's modulus": {"bar": "missed, with an error in a change of 21% (23% among films), against a bar of 11% and 64% for predicting no change", "least_change_taken_as_resolved": "26%"}, "refractive index": {"bar": "missed, with an error in a change of 4.1% among films, against a bar of 3.5% and 19% for predicting no change", "least_change_taken_as_resolved": "7%"}, "dielectric constant κ": {"bar": "missed, with an error in a change of 37% (45% among films), against a bar of 15% and 90% for predicting no change", "least_change_taken_as_resolved": "57%"}, "Tauc gap": {"bar": "missed, with an error in a change of 23%, against a bar of 9% and 39% for predicting no change", "least_change_taken_as_resolved": "26%"}, "mean bond length": {"bar": "missed, with an error in a change of 2.7% among films, against a bar of 2% and 22% for predicting no change", "least_change_taken_as_resolved": "4%"}, "mean coordination number": {"bar": "missed, with an error in a change of 13% (15% among films), against a bar of 10% and 69% for predicting no change", "least_change_taken_as_resolved": "17%"}}}, "atoms_in_the_cell": {"Al": 16, "Mg": 9, "O": 62, "P": 2, "Si": 12}, "density_g_per_cm3": 2.834, "youngs_modulus_gpa": 88.876, "mean_coordination": 4.385, "mean_bond_length_angstrom": 1.808, "formation_energy_ev_per_atom": -3.023, "bulk_modulus_gpa": 71.675, "shear_modulus_gpa": 34.359, "failures": [], "structure_from_the_learned_potential": {"cubic_cell_side_angstrom": 10.622, "positions_angstrom": {"Al": [[8.947, 3.129, 4.738], [9.84, 0.745, 0.21], [0.135, 5.464, 0.303], [0.599, 8.999, 1.496], [0.379, 8.151, 4.201], [3.258, 3.284, 6.583], [6.244, 3.751, 10.301], [4.372, 8.508, 5.852], [10.591, 1.854, 8.016], [4.523, 2.935, 3.897], [3.351, 9.225, 3.055], [2.666, 6.303, 5.214], [6.417, 8.13, 3.902], [0.308, 5.368, 6.042], [1.984, 8.065, 7.877], [5.275, 7.82, 1.076]], "Mg": [[6.943, 5.26, 2.768], [6.704, 10.031, 6.68], [7.304, 5.814, 6.071], [5.572, 0.398, 10.343], [2.088, 0.201, 9.993], [4.131, 6.167, 8.247], [10.114, 9.852, 8.207], [2.65, 0.693, 5.043], [1.591, 3.812, 4.011]], "O": [[7.695, 7.827, 9.071], [9.08, 1.412, 4.971], [5.995, 6.527, 7.5], [6.041, 8.808, 5.42], [9.553, 8.622, 1.437], [0.216, 0.642, 6.782], [10.529, 9.717, 4.754], [3.214, 1.381, 6.952], [7.848, 8.908, 3.194], [0.875, 5.663, 7.819], [3.671, 3.079, 2.361], [6.911, 5.026, 9.333], [1.286, 4.41, 10.124], [7.797, 6.857, 1.73], [2.513, 1.759, 0.709], [6.416, 9.264, 0.322], [3.924, 0.446, 9.365], [0.19, 8.047, 7.992], [4.229, 6.942, 4.577], [4.949, 1.28, 1.262], [5.11, 8.727, 2.755], [7.123, 3.924, 1.155], [1.418, 9.057, 10.554], [2.71, 0.332, 2.901], [0.982, 6.91, 5.288], [6.963, 10.466, 8.766], [9.303, 6.076, 6.866], [1.57, 8.572, 2.911], [0.918, 2.38, 2.93], [4.467, 3.427, 0.013], [2.215, 9.79, 8.014], [9.787, 4.483, 1.289], [3.523, 8.255, 0.992], [8.919, 1.967, 0.942], [3.184, 7.347, 6.755], [7.572, 3.728, 5.805], [1.052, 3.137, 7.754], [4.691, 9.717, 7.208], [10.393, 4.071, 5.045], [8.687, 9.974, 6.713], [9.025, 9.975, 10.005], [2.674, 7.164, 9.258], [9.715, 7.223, 3.428], [9.742, 6.202, 9.681], [2.167, 4.737, 5.87], [6.641, 1.495, 6.959], [3.056, 2.635, 4.837], [1.21, 6.764, 0.894], [5.354, 7.0, 10.011], [5.211, 4.538, 3.818], [8.873, 1.961, 8.334], [6.98, 6.509, 4.299], [5.083, 6.241, 2.0], [5.811, 1.992, 4.574], [6.531, 2.151, 9.588], [0.348, 0.911, 9.46], [5.018, 3.591, 6.52], [3.212, 4.382, 8.179], [3.274, 9.453, 4.847], [2.706, 5.474, 3.466], [0.499, 0.238, 1.42], [8.328, 3.566, 3.19]], "P": [[3.976, 2.404, 1.038], [8.683, 7.852, 2.459]], "Si": [[4.304, 5.798, 3.337], [7.571, 9.263, 9.816], [2.297, 7.668, 0.123], [1.655, 4.374, 8.602], [6.252, 2.757, 5.927], [6.576, 6.572, 9.029], [3.591, 0.077, 7.835], [1.631, 1.262, 2.128], [10.106, 6.566, 8.201], [8.635, 3.422, 1.602], [7.375, 1.471, 8.415], [9.7, 0.124, 5.68]]}}, "structure_relaxed_by_dft": {"cubic_cell_side_angstrom": 10.616, "positions_angstrom": {"Al": [[8.945, 3.124, 4.733], [9.832, 0.743, 0.209], [0.134, 5.452, 0.306], [0.597, 9.013, 1.506], [0.384, 8.141, 4.205], [3.26, 3.282, 6.582], [6.226, 3.755, 10.295], [4.378, 8.5, 5.852], [10.586, 1.85, 8.014], [4.523, 2.939, 3.893], [3.345, 9.221, 3.055], [2.671, 6.296, 5.211], [6.407, 8.13, 3.895], [0.311, 5.362, 6.038], [1.983, 8.06, 7.869], [5.259, 7.83, 1.068]], "Mg": [[6.952, 5.256, 2.757], [6.695, 10.023, 6.684], [7.292, 5.81, 6.058], [5.577, 0.403, 10.338], [2.088, 0.199, 9.987], [4.127, 6.169, 8.243], [10.114, 9.842, 8.207], [2.657, 0.693, 5.037], [1.593, 3.815, 4.01]], "O": [[7.69, 7.825, 9.057], [9.071, 1.409, 4.971], [5.987, 6.531, 7.487], [6.043, 8.808, 5.414], [9.551, 8.615, 1.445], [0.211, 0.634, 6.783], [10.517, 9.706, 4.747], [3.218, 1.382, 6.946], [7.839, 8.891, 3.182], [0.865, 5.644, 7.81], [3.668, 3.076, 2.36], [6.9, 5.026, 9.323], [1.285, 4.4, 10.12], [7.814, 6.839, 1.722], [2.509, 1.76, 0.711], [6.409, 9.25, 0.328], [3.924, 0.453, 9.367], [0.192, 8.036, 7.983], [4.237, 6.939, 4.584], [4.944, 1.285, 1.261], [5.096, 8.724, 2.754], [7.106, 3.92, 1.155], [1.403, 9.049, 10.55], [2.704, 0.334, 2.902], [0.984, 6.9, 5.288], [6.96, 10.467, 8.773], [9.292, 6.073, 6.856], [1.57, 8.568, 2.913], [0.913, 2.393, 2.928], [4.453, 3.431, 0.018], [2.215, 9.784, 8.017], [9.773, 4.462, 1.277], [3.511, 8.269, 0.984], [8.895, 1.953, 0.938], [3.181, 7.345, 6.748], [7.575, 3.722, 5.797], [1.064, 3.121, 7.745], [4.697, 9.707, 7.215], [10.389, 4.068, 5.041], [8.677, 9.958, 6.715], [9.023, 9.967, 10.001], [2.662, 7.157, 9.247], [9.711, 7.216, 3.432], [9.739, 6.196, 9.679], [2.175, 4.729, 5.864], [6.64, 1.494, 6.957], [3.056, 2.632, 4.831], [1.21, 6.744, 0.896], [5.341, 7.007, 9.997], [5.22, 4.535, 3.803], [8.872, 1.97, 8.332], [6.969, 6.507, 4.286], [5.091, 6.252, 1.992], [5.807, 1.985, 4.565], [6.519, 2.161, 9.582], [0.348, 0.909, 9.458], [5.02, 3.59, 6.511], [3.217, 4.379, 8.173], [3.277, 9.448, 4.848], [2.715, 5.476, 3.468], [0.498, 0.245, 1.422], [8.32, 3.561, 3.189]], "P": [[3.97, 2.405, 1.04], [8.682, 7.838, 2.459]], "Si": [[4.316, 5.804, 3.332], [7.568, 9.256, 9.815], [2.286, 7.658, 0.122], [1.659, 4.363, 8.597], [6.255, 2.75, 5.92], [6.566, 6.573, 9.018], [3.592, 0.079, 7.834], [1.625, 1.269, 2.128], [10.095, 6.558, 8.195], [8.618, 3.407, 1.6], [7.371, 1.479, 8.416], [9.688, 0.117, 5.679]]}}, "run_times": ["melt and quench on the learned potential PET-MAD-S 1.6 (with VASP's single points, to correct its pressure), 6 runs (97 to 102 atoms): 4,831 to 5,048 s each on 4 vCPUs (AMD EPYC).", "r²SCAN+rVV10 relaxation in VASP, 6 runs (97 to 102 atoms): 155 to 343 s each on 16 vCPUs (AMD EPYC, Intel Xeon).", "r²SCAN response to a field in VASP, 4 runs (97 to 102 atoms): 720 to 1,054 s each on 16 vCPUs (AMD EPYC).", "r²SCAN+rVV10 force constants in VASP, 4 runs (97 to 102 atoms): 371 to 606 s each on 16 vCPUs (AMD EPYC, Intel Xeon).", "r²SCAN+rVV10 elastic constants in VASP, 6 runs (97 to 102 atoms): 476 to 952 s each on 16 vCPUs (AMD EPYC, Intel Xeon).", "HSE06 levels in VASP, 4 runs (97 to 102 atoms): 89 to 146 s each on 16 vCPUs (AMD EPYC).", "r²SCAN optical spectrum in VASP, 4 runs (97 to 102 atoms): 361 to 949 s each on 16 vCPUs (AMD EPYC)."]}